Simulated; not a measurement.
{"material": "La(111) on KBr(110) (rock salt structure)", "family": "metal films on oxides and halides", "design": {"metal": "La(111)", "substrate": "KBr(110)"}, "interface": "La(111) on KBr(110) (rock salt structure)", "metal_structure": "fcc", "model": "A clean film on a clean face, at 0 K. It is strained to a common cell with at least six of its atoms to a layer, and never to a smaller one or a multiple of that, even where the two lattices match, so it usually meets the face at many different sites. The work of adhesion is the work to part them, or twice the metal's surface energy if that is less. The contact angle follows from it by the Young–Dupré equation.", "method": "r²SCAN+rVV10 with PAW, in the DFT code. The learned potential PET-MAD searched for the face's reconstruction and the film's placing, and DFT relaxed the lowest that it found, with the ceramic's lower half held and the film's outer layers rigid. There is no dipole correction. Each material's crystal, the ceramic's surface energy and the metal's were calculated once beforehand, and aren't among this design's timed runs. The crystals are from the DFT code, and a surface energy whose method isn't given above is from the DFT code.", "check_against_measurements": {"summary": "The work of adhesion was compared with published wetting, mostly read at second hand (Harding 1970, Ogino 1973, Li 1992, Gladkikh 2015, and others). Nearly all is of liquid drops, whose works were divided by 0.78, the median ratio of the liquids' measured tensions to the calculated surface energies. On 46 pairs, changes were 0.73 J/m² off, against 0.84 for predicting none, but changes of substrate alone were no better than predicting none, and Fe, Co and Ni on silica came out about 1 J/m² too low. So the least change is supported only for a change of metal. A single contact angle, fitted to all pairs, does better, at 0.60. Pairs that reacted in the laboratory were left out, though some are allowed here, such as Ti on MgO. The angle was not scored, and the height and the barrier are unchecked. Three pairs that were found later, on Y₂O₃ and BaTiO₃, were missed by 0.4 to 0.6 J/m², and leave those figures nearly as they are. Only 16 of the listed crystals were compared, so the rest are unchecked, as are films of Sb, Bi and compounds.", "properties": {"work of adhesion": {"bar": "missed, with an error in a change of 0.73 J/m² where at most 0.45 was allowed, and 73% of signs right where 80% were needed", "least_change_taken_as_resolved": "0.8 J/m²"}}, "failed": {"a work of adhesion's change between two substrates": "an error in a change of 0.68 J/m², against a bar of 0.45 and 0.60 for predicting no change"}}, "work_of_adhesion_J_per_m2": 0.5, "work_to_part_J_per_m2": 0.5, "work_to_part_before_sides_relax_J_per_m2": 0.63, "work_to_part_by_PET_MAD_J_per_m2": 0.46, "given_back_as_sides_relax_J_per_m2": {"film": 0.11, "ceramic": 0.01}, "contact_angle_degrees": 114, "metal_surface_energy_J_per_m2": 0.85, "ceramic_surface_energy_mean_of_both_faces_J_per_m2": 0.32, "first_layer_above_highest_ceramic_atom_angstrom": 3.2, "first_layer_to_nearest_ceramic_atom": {"La–Br": {"least_angstrom": 3.1, "mean_angstrom": 4.17, "film_atoms": 10, "film_atoms_near_the_least": 4, "near_means_within_angstrom": 0.35}, "La–K": {"least_angstrom": 3.88, "mean_angstrom": 4.33, "film_atoms": 10, "film_atoms_near_the_least": 4, "near_means_within_angstrom": 0.35}}, "in_the_top_angstrom_of_a_cell_of_the_bare_face": "1 Br and 1 K", "area_angstrom2": 120.9, "film_principal_strains": [0.0204, -0.0002], "angle_as_laid_between_film_shortest_in_plane_bond_and_face_shortest_repeat_degrees": 0.0, "k_mesh": [4, 2, 1], "electron_barrier_with_HSE06_edges_eV": 1.1, "ceramic_HSE06_gap_on_its_mesh_eV": 5.69, "barrier_range_over_the_middle_atoms_eV": 0.55, "barrier_definition": "The bulk's HSE06 conduction edge, lined up on the electrostatic potential at the slab's middle atoms, less the slab's r²SCAN+rVV10 Fermi level. The range is the span of those atoms' line-ups. That span is between single sites of a thin, relaxed slab, and isn't the mean's error. In 173 test designs the innermost atoms alone moved the mean by at most about 0.25 eV.", "crystals": ["KBr is indexed in Fm-3m, with a = 6.537 Å, as DFT relaxed it. It started from the Crystallography Open Database's entry 9008650, which PET-MAD relaxed first."], "structure_relaxed_by_PET_MAD": {"cell_angstrom": [[0.0, 6.537, 0.0], [-18.488, 0.0, 0.0], [0.0, 0.0, 30.371]], "elements": ["Br", "Br", "Br", "Br", "K", "K", "K", "K", "Br", "Br", "Br", "Br", "K", "K", "K", "K", "Br", "Br", "Br", "Br", "K", "K", "K", "K", "Br", "Br", "Br", "Br", "K", "K", "K", "K", "La", "La", "La", "La", "La", "La", "La", "La", "La", "La", "La", "La", "La", "La", "La", "La", "La", "La", "La", "La", "La", "La", "La", "La", "La", "La", "La", "La", "La", "La", "La", "La", "La", "La", "La", "La", "La", "La", "La", "La"], "positions_angstrom": [[-13.862, 3.266, 5.5], [-9.24, 3.266, 5.5], [-4.618, 3.266, 5.5], [-18.484, 3.266, 5.5], [-13.869, 6.532, 5.529], [-9.247, 6.532, 5.529], [-4.625, 6.532, 5.529], [-0.003, 6.532, 5.529], [-11.555, 0.0, 7.754], [-6.933, 0.0, 7.754], [-2.311, 0.0, 7.754], [-16.177, 0.0, 7.754], [-11.555, 3.268, 7.754], [-6.933, 3.268, 7.754], [-2.311, 3.268, 7.754], [-16.177, 3.268, 7.754], [-13.876, 3.298, 10.133], [-9.234, 3.294, 10.16], [-4.628, 3.29, 10.214], [-0.052, 3.299, 10.207], [-13.873, 0.029, 10.077], [-9.19, 0.026, 10.092], [-4.594, 0.022, 10.072], [-0.04, 0.028, 10.1], [-11.497, 6.612, 12.362], [-6.628, 6.592, 12.694], [-2.431, 6.594, 12.697], [-16.246, 6.62, 12.423], [-11.582, 3.33, 12.385], [-6.988, 3.324, 12.428], [-2.327, 3.323, 12.523], [-16.153, 3.343, 12.393], [-13.655, 9.918, 16.228], [-11.798, 6.691, 15.434], [-17.397, 9.908, 16.302], [-15.6, 6.67, 15.442], [-21.046, 9.907, 16.45], [-19.33, 6.671, 15.476], [-24.645, 9.974, 16.334], [-22.98, 6.678, 15.273], [-28.368, 9.974, 16.275], [-26.594, 6.759, 15.503], [-14.065, 5.417, 18.545], [-12.298, 8.661, 18.776], [-17.777, 5.421, 18.572], [-15.971, 8.642, 18.795], [-21.473, 5.514, 18.574], [-19.661, 8.615, 18.895], [-25.123, 5.463, 18.568], [-23.385, 8.62, 18.801], [-28.849, 5.444, 18.571], [-27.08, 8.685, 18.846], [-13.777, 7.541, 21.851], [-11.928, 4.272, 21.851], [-17.474, 7.541, 21.851], [-15.626, 4.272, 21.851], [-21.172, 7.541, 21.851], [-19.323, 4.272, 21.851], [-24.87, 7.541, 21.851], [-23.021, 4.272, 21.851], [-28.568, 7.541, 21.851], [-26.719, 4.272, 21.851], [-13.777, 9.72, 24.871], [-11.928, 6.451, 24.871], [-17.474, 9.72, 24.871], [-15.626, 6.451, 24.871], [-21.172, 9.72, 24.871], [-19.323, 6.451, 24.871], [-24.87, 9.72, 24.871], [-23.021, 6.451, 24.871], [-28.568, 9.72, 24.871], [-26.719, 6.451, 24.871]]}, "structure_relaxed_by_DFT": {"cell_angstrom": [[0.0, 6.537, 0.0], [-18.488, 0.0, 0.0], [0.0, 0.0, 30.371]], "elements": ["Br", "Br", "Br", "Br", "K", "K", "K", "K", "Br", "Br", "Br", "Br", "K", "K", "K", "K", "Br", "Br", "Br", "Br", "K", "K", "K", "K", "Br", "Br", "Br", "Br", "K", "K", "K", "K", "La", "La", "La", "La", "La", "La", "La", "La", "La", "La", "La", "La", "La", "La", "La", "La", "La", "La", "La", "La", "La", "La", "La", "La", "La", "La", "La", "La", "La", "La", "La", "La", "La", "La", "La", "La", "La", "La", "La", "La"], "positions_angstrom": [[-13.862, 3.266, 5.5], [-9.24, 3.266, 5.5], [-4.618, 3.266, 5.5], [-18.484, 3.266, 5.5], [-13.869, 6.532, 5.529], [-9.247, 6.532, 5.529], [-4.625, 6.532, 5.529], [-0.003, 6.532, 5.529], [-11.555, 0.0, 7.754], [-6.933, 0.0, 7.754], [-2.311, 0.0, 7.754], [-16.177, 0.0, 7.754], [-11.555, 3.268, 7.754], [-6.933, 3.268, 7.754], [-2.311, 3.268, 7.754], [-16.177, 3.268, 7.754], [-13.875, 3.264, 10.069], [-9.206, 3.279, 10.105], [-4.624, 3.282, 10.108], [-0.029, 3.267, 10.099], [-13.881, -0.003, 10.092], [-9.194, 0.011, 10.133], [-4.615, 0.015, 10.095], [-0.04, 0.0, 10.11], [-11.547, 6.521, 12.336], [-6.748, 6.542, 12.602], [-2.407, 6.525, 12.58], [-16.232, 6.528, 12.367], [-11.57, 3.258, 12.309], [-6.927, 3.283, 12.393], [-2.313, 3.267, 12.367], [-16.171, 3.263, 12.329], [-13.74, 9.884, 16.118], [-11.914, 6.646, 15.412], [-17.464, 9.846, 16.179], [-15.649, 6.633, 15.419], [-21.141, 9.831, 16.229], [-19.354, 6.655, 15.432], [-24.772, 9.866, 16.259], [-23.05, 6.696, 15.274], [-28.477, 9.871, 16.142], [-26.693, 6.748, 15.508], [-14.012, 5.462, 18.659], [-12.074, 8.649, 18.784], [-17.723, 5.481, 18.651], [-15.798, 8.589, 18.839], [-21.419, 5.555, 18.603], [-19.522, 8.603, 18.833], [-25.087, 5.602, 18.672], [-23.187, 8.612, 18.786], [-28.758, 5.52, 18.663], [-26.889, 8.628, 18.852], [-13.798, 7.558, 21.834], [-11.949, 4.29, 21.834], [-17.496, 7.558, 21.834], [-15.647, 4.29, 21.834], [-21.194, 7.558, 21.834], [-19.345, 4.29, 21.834], [-24.891, 7.558, 21.834], [-23.042, 4.29, 21.834], [-28.589, 7.558, 21.834], [-26.74, 4.29, 21.834], [-13.798, 9.737, 24.854], [-11.949, 6.469, 24.854], [-17.496, 9.737, 24.854], [-15.647, 6.469, 24.854], [-21.194, 9.737, 24.854], [-19.345, 6.469, 24.854], [-24.891, 9.737, 24.854], [-23.042, 6.469, 24.854], [-28.589, 9.737, 24.854], [-26.74, 6.469, 24.854]]}, "notes_on_the_results": {"warnings": ["The ceramic's top, from which the height is taken, is at its highest Br, and 0.21 Å above the bare face's. Of the atoms in its outer 1 Å, 2 of 4 Br have risen by 0.19 to 0.21 Å. The rest have kept their heights within 0.1 Å."]}, "run_times": ["search of a film's placings with PET-MAD (72 atoms): 60 s on 16 vCPUs (AMD EPYC).", "r²SCAN+rVV10 relaxation of a slab, 5 runs (32 to 72 atoms): 27 to 1,397 s each on 16 vCPUs (AMD EPYC, Intel Xeon).", "r²SCAN+rVV10 relaxation of a joined cell (72 atoms): 176 s on 16 vCPUs (AMD EPYC).", "r²SCAN+rVV10 relaxation of a bare slab, 2 runs (32 atoms): 15 to 78 s each on 16 vCPUs (AMD EPYC, Intel Xeon).", "r²SCAN+rVV10 relaxation of a bare film in the DFT code, 2 runs (40 atoms): 144 to 289 s each on 16 vCPUs (AMD EPYC).", "r²SCAN+rVV10 single point of a crystal (2 atoms): 4 s on 16 vCPUs (AMD EPYC).", "HSE06 single point of a crystal (2 atoms): 8 s on 16 vCPUs (AMD EPYC).", "r²SCAN+rVV10 single point of a joined cell (72 atoms): 32 s on 16 vCPUs (AMD EPYC)."]}